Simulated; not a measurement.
{"formula": "Na2PdO2", "space_group": "Immm", "property": "point defect", "of": {"defect": "F on O's site"}, "method": {"name": "r²SCAN supercell at one k-point, searched from several starting structures in PBEsol, corrected for its size, and set against HSE06's band edges", "program": "VASP 6.6.1, with our DFT code for the band edges and the permittivity, and pydefect 0.10.1 for the correction"}, "notes": ["Charges from +1 to −1 were calculated, in a supercell of 60 atoms whose images lie 9.5 Å apart. There, at one mean-value k-point, away from Γ, VASP relaxed twelve defect structures with PBEsol, and then, with r²SCAN, the best at each charge that the defect held. A relaxation stops, often at its first step in the second functional, once it is predicted to gain under 4 meV more in the first or 8 meV in the second, and that gain is counted. One that runs out of steps may have up to 50 meV left. The size correction (after Kumagai and Oba) uses a static permittivity of 5.4 to 10.6 by axis.", "F₂ and O₂ are taken as no richer than at 1000 K and 1 bar, and all else is at 0 K.", "Only the nearest neighbours are listed, so longer bonds may be left out. In such a compound of Pd, HSE06's gap may be too wide as well as too narrow, and the levels' depths err with it. The edges' error also passes into the formation energies of charged states, and of those with a shallow or localised carrier.", "The remaining notes are on the crystal's structure and ground state.", "In our tests on compounds of Rh, Ir, Pd, Pt or Au with oxygen or a halogen, the gap in r²SCAN was typically 30 to 50% narrower than HSE06's, which may itself be too wide."], "caution": "Some of these results are doubtful; see the notes after them.", "structure": {"cell": {"a": 3.071, "b": 4.549, "c": 9.63}, "sites": [["Na", "4i", 0, 0, 0.3201], ["Pd", "2a", 0, 0, 0], ["O", "4j", 0.5, 0, 0.14]], "relaxed_in": "r²SCAN", "starting_structure": "a calculated one, made by putting other elements into a structure from the Materials Project or the Crystallography Open Database and relaxing it with the learned potential PET-OMat"}, "values": {"host_band_gap_eV": 3.11, "stable_charges": [1, 0, -1], "transition_levels": [{"charges": "+1/0", "above_valence_band_eV": 1.44, "below_conduction_band_eV": 1.67}, {"charges": "0/-1", "above_valence_band_eV": 2.13, "below_conduction_band_eV": 0.98}], "formation_energy_with_fermi_level_at_valence_band_top_eV": {"+1": 0.83, "0": 2.27, "-1": 4.39}, "formation_energy_with_fermi_level_in_mid_gap_eV": 2.27, "growth_for_these_energies": {"favours_the_defect": "most", "chemical_potentials_from_elements_at_0_K_eV": {"F": -4.18, "O": -1.37}, "in_equilibrium_with": ["elemental Pd", "solid NaF from the Materials Project"]}, "unpaired_electrons": {"+1": 0, "0": 1, "-1": 0}, "capture_of_a_carrier": {"charge_before": 1, "captures": "electron", "zero_phonon_line_eV": 1.67, "relaxation_energy_eV": 0.59, "mean_phonon_energy_meV": 48, "huang_rhys_factor": 12.3, "classical_barrier_to_nonradiative_capture_eV": 0.5, "emission_peak_if_radiative_eV": 1.08, "emission_width_at_300_K_eV": 0.46}}, "ground_state": {"method": "r²SCAN", "program": "our DFT code", "energy_above_hull_meV_per_atom": 0, "magnetic_order": "none"}, "notes_on_the_results": {"notes": ["Aligned by the mean electrostatic potential, HSE06's valence-band top lies 0.90 eV below r²SCAN's, and its conduction-band bottom 0.65 eV above r²SCAN's, whose gap is 1.56 eV with the supercell's settings. Unless it is said below, a deep level stays put while those edges move, so its depth changes by that edge's shift.", "At a charge of +1, it has 2 Pd at 2.18 Å and 4 Na at 2.34 Å, where O had 2 Pd at 2.04 Å and 4 Na at 2.31 Å. At a charge of 0, with one unpaired electron and 69% of the atoms' spin on two Pd, it has 4 Na at 2.17 to 2.26 Å and 2 Pd at 2.33 to 2.42 Å, where O had 2 Pd at 2.04 Å and 4 Na at 2.31 Å, and lies 0.4 Å off the site. At a charge of −1, it has 4 Na at 2.03 to 2.17 Å, where O had 2 Pd at 2.04 Å and 4 Na at 2.31 Å (of which 2 Pd are now 2.86 Å away), and lies 1.0 Å off the site.", "At a charge of +1 the defect can capture an electron from the conduction-band bottom, which frees 1.67 eV. The atoms then move, by 1.8 amu^½ Å in mass-weighted distance, and give 0.59 eV to phonons, so the emission peaks at 1.08 eV. Of that relaxation, 0.19 eV is the correction for the cell's size, mostly for the ions' polarisation beyond it. The motion and its forces are only those within the cell. By the forces that set off that motion, the phonons' mean energy is 48 meV, and so the Huang–Rhys factor is 12. That makes the band 0.40 eV wide at half its height in the cold, and 0.46 eV at 300 K. The two states' parabolas cross 0.50 eV up, which is the classical barrier to capture without light. Any error in HSE06's gap passes into these energies. Stiff modes rule the phonons' mean energy, so the Huang–Rhys factor is a lower bound. The electron is taken from its band's edge, though by this method it first traps itself in this crystal, by 0.49 eV, which would lower the zero-phonon line by as much. In our tests in GaN, this method's emission peaks were 0.15 to 0.9 eV too low."], "on_the_method": {"known_error": "Twenty donors' levels were 0.15 eV from measured ones on average, but the seven deeper than 0.1 eV were 0.4 off and the worst 1.4; formation energies were 0.5 eV off for Schottky and Frenkel pairs, nearly all in halides, and a like calculation of neutral oxygen vacancies was 0.8 eV off."}}, "run_times": {"this_property": ["Our DFT code, r²SCAN single point (5 atoms, 135 k-points): 7 s on 4 vCPUs (Intel Xeon).", "Our DFT code, HSE06 single point with band energies (5 atoms, 135 k-points, bands at 7 k-points): 34 s on 16 vCPUs (Intel Xeon).", "Our DFT code, r²SCAN single point with band energies (5 atoms, 384 k-points, bands at 4 k-points): 8 s on 4 vCPUs (Intel Xeon).", "Our DFT code, r²SCAN DFPT Γ-point phonons, permittivity and Born charges with their ground state (5 atoms, 240 k-points, further k-points of its own for the field's response): 12 s on 16 vCPUs (Intel Xeon).", "pydefect, finite-size charge corrections, 12 runs: 1 to 3 s each on 4 vCPUs (AMD EPYC), summing to 24 s.", "Its runs, timed or not, include those on the perfect crystal, and any on an element, but not those behind its hull of competing phases."]}}